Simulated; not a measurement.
{"formula": "FePdAl2", "space_group": "P4/mmm", "property": "relaxed structure and formation energy", "method": {"name": "r²SCAN", "program": "dft", "known_error": "On magnetic metals in our tests, it missed measured formation enthalpies by 0.08 eV per atom and volumes by 2% on average. Its competing phases and elements may have used one too. Put on one zero, their energies agreed within 0.13 meV per atom in nine of ten, but about one magnetic run in fifty ended in another state."}, "notes": ["A learned potential took the relaxation's first steps, and DFT finished it. No distortion of lower symmetry was looked for, except any that an order of spins or orbitals brings, so the crystal may be unstable against one.", "The hull is built from a list of measured and predicted phases of these elements, in the same method. Most of those were relaxed by a learned potential and then loosely by DFT, which in a few left the potential's cell as it was.", "In our tests the cohesive energies of 22 transition metals missed by 0.4 eV per atom on average, and a compound carries its elements' errors in proportion.", "The states at the Fermi level are averaged over about 0.1 eV.", "The formation energy is relative to ferromagnetic bcc Fe, fcc Pd (ferromagnetic in r²SCAN, unlike the real metal; the moments lower that metal by about 10 meV per Pd atom) and fcc Al.", "r²SCAN puts the magnetic metals Cr, Fe and Co too low in energy beside many of their compounds, so one that has been made can seem unstable, most of all where that element is among its competing phases. In our tests, the formation energies of CoSb, Co₂P, Zr₂Co, HfCo₂, FeGe, FeSi and Cr₃Si lay about 0.1 to 0.2 eV per atom above measured ones, but those of Pt's alloys with Cr or Fe (CrPt₃, FePt, FePt₃ and Fe₃Pt) lay about as far below.", "r²SCAN can give a metal moments that are too large, or that the real one lacks, and can choose the wrong order."], "caution": "Some of these results are doubtful; see the notes after them.", "structure": {"cell": {"a": 2.936, "c": 6.029}, "sites": [["Fe", "1a", 0, 0, 0], ["Pd", "1b", 0, 0, 0.5], ["Al", "2h", 0.5, 0.5, 0.2244]], "relaxed_in": "r²SCAN", "before_relaxation": {"source": "a calculated one from the Open Quantum Materials Database", "space_group": "P4/mmm", "cell": {"a": 2.96, "c": 5.94}, "sites": [["Fe", "1a", 0, 0, 0], ["Pd", "1b", 0, 0, 0.5], ["Al", "2h", 0.5, 0.5, 0.2233]]}}, "values": {"formation_energy_eV_per_atom": -0.578, "energy_above_hull_meV_per_atom": 10, "cohesive_energy_eV_per_atom": 4.57, "band_gap_eV": 0.0, "states_at_fermi_level_per_eV_per_atom": 0.25, "unenhanced_sommerfeld_coefficient_mJ_per_K2_per_mol_of_atoms": 0.58, "density_g_per_cm3": 6.91, "volume_Å3_per_atom": 12.99, "magnetic_order": "antiferromagnetic", "kind_of_order_is_decided_in_this_method": true, "net_moment_μB_per_formula_unit": 0.0, "dimensions_of_bonding": 3, "is_polar": false, "nearest_neighbours_Å": {"Fe–Al": 2.48, "Pd–Al": 2.66}, "neighbours": {"Fe": "8 Al at 2.48 Å, 4 Fe at 2.94 Å and 2 Pd at 3.01 Å", "Pd": "8 Al at 2.66 Å, 4 Pd at 2.94 Å and 2 Fe at 3.01 Å", "Al": "4 Fe at 2.48 Å, 4 Pd at 2.66 Å and 5 Al (1 at 2.71 and 4 at 2.94 Å)"}, "lowest_mixture_of_other_formulas": [{"formula": "Pd2Al3", "space_group": "P-3m1", "share_of_atoms": 0.625, "formation_energy_eV_per_atom": -0.804, "structure_is_from": "the Materials Project"}, {"formula": "Fe2Al", "space_group": "P-3m1", "share_of_atoms": 0.375, "formation_energy_eV_per_atom": -0.227, "structure_is_from": "Alexandria"}], "energy_above_that_mixture_meV_per_atom": 10}, "notes_on_the_results": {"notes": ["Learned potentials relaxed some other structures of this formula and put them higher, and DFT didn't calculate them, so one may still be lower. The nearest is in space group Fm-3m, and is estimated to lie about 50 meV per atom higher.", "The relaxed crystal is itself among the listed phases, one from OQMD.", "Its electrons could fill whole bands, but these overlap the next by at least 1.65 eV."]}, "run_times": {"relaxation_and_ground_state": ["The learned potential PET-OMat, first guess at the structure, which DFT may not use (4 atoms): 7 s on 4 vCPUs (AMD EPYC).", "r²SCAN single point, 24 runs: from 6 s (4 atoms, 968 k-points, light settings) to 28 s (8 atoms, 512 k-points, spin-polarised, light settings) on 4 vCPUs, summing to 4.9 min.", "r²SCAN single point, 3 runs (16 atoms, spin-polarised, light settings): from 10 s (256 k-points) to 17 s (250 k-points) on 16 vCPUs (AMD EPYC), summing to 42 s.", "r²SCAN relaxation, 2 runs (4 atoms, 5 steps): 10 s (810 k-points) and 10 s (648 k-points, spin-polarised) on 4 vCPUs (AMD EPYC).", "r²SCAN relaxation, 4 runs: from 8 s (8 atoms, 392 k-points, spin-polarised, 6 steps) to 17 s (4 atoms, 3,872 k-points, spin-polarised, 5 steps) on 16 vCPUs, summing to 46 s.", "r²SCAN single point (8 atoms, 392 k-points, spin-polarised, light settings): 17 s on 4 vCPUs (AMD EPYC).", "r²SCAN single point with band energies (8 atoms, 810 k-points, bands at 207 k-points, spin-polarised): 11 s on 16 vCPUs (AMD EPYC).", "Together these used 49 vCPU-minutes."]}}